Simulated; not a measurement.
{"step": "SiICH3* → SiCH3* + I*", "face": "C54-TiSi₂(111)", "about": "Part of a network of reactions for the thermal atomic layer deposition of TiSi2 on itself. The slab was cut from the crystal at rev-vdW-DF2's lattice (a = 4.805, b = 8.267, c = 8.541 Å), and is 6.9 Å thick, with its lowest 42% of atoms held and Si outermost. In rev-vdW-DF2 it had the lowest surface energy of 26 endings of 9 low-index faces that aren't polar, each in its smallest cell, at chemical potentials midway between those of the film's equilibria with its two neighbouring solids. In rev-vdW-DF2's tests of this slab with Cl, CO and an adatom, a finer k-mesh than the energies' moved an energy of adsorption by up to 0.01 eV (1.1%), a wider cell (where the site was the same) by 0.006 eV (0.5%), and more held layers by 0.04 eV (3.5%), where the percentages are of those energies' mean size. The film is taken to be this form of the crystal, though it may grow in another, or be amorphous.", "method": "Plane-wave PAW DFT in our DFT code. rev-vdW-DF2 made the structures and vibrations, from starts that learned potentials proposed, and r²SCAN+rVV10, optB88-vdW and RPBE are single points on those structures. optB88-vdW is close kin to rev-vdW-DF2, so their agreement shows little, and RPBE has no dispersion, so it binds large fragments too weakly. A star marks what is adsorbed. Each fragment is alone in its cell on a clean face, where a film that grows is crowded and rough. Energies are electronic, with no zero-point energy unless they say so. The slab is Ti24Si48, with its lowest 30 atoms held, in a cell of 1.36 nm² by 22.5 Å, with a dipole correction. Its k-mesh is 2×2 shifted for structures and 3×3 for energies, which are extrapolated from a Gaussian smearing of 0.2 eV. Each energy had a search for lower electronic states. rev-vdW-DF2's also tested for a magnet, and the other methods have spin only where it found one. Wavenumbers are with the slab held still, so by the reduced mass the stretch of a bond to one of its atoms is too low, by up to about half where that atom is much the lighter. Reactants and products are each at their lowest found, and apart, from runs that aren't among those timed here. Atoms count as bonded within 1.22 times the sum of their covalent radii plus 0.1 Å, and hollows of different stacking aren't told apart.", "search": "The learned potential PET-MAD began 18 scans and 40 guesses with the bonds half made, and refined the lowest, which it also tried at 24 other places. Another learned potential climbed from 32 copies of the lowest tops. DFT tried 3 of the lowest paths, and a lower one may exist. Moves between sites and conformers are taken to be faster than the step. One calculator jumped between all these structures, which is the likely cause of any warning on its trajectory's energy.", "known_errors": ["Against 15 barriers of small molecules on Ru, Rh, Ir and NiAl, derived from measurements (three are those of functionals that match molecular beams, one of them RPBE), the mean absolute error was 0.41 eV (46% of the mean size) in rev-vdW-DF2, 0.50 (55%) in r²SCAN+rVV10, 0.35 (39%) in optB88-vdW and 0.16 (18%) in RPBE. On average rev-vdW-DF2 put the 7 from the gas 0.56 eV (77%) too low, the 5 splittings on the surface 0.29 eV (31%) too low and the 3 recombinations 0.28 eV (22%) too high. In rev-vdW-DF2, 29 differences between them of over 0.2 eV (0.87 on average) were 58% off, and 86% had the right sign. So rev-vdW-DF2 missed our pass mark (0.2 eV and 25%, with differences under 50% off and 85% right in sign). RPBE met it. Trends between faces are barely tested. No measured case had a halogen, a precursor or a large ligand, or was on Mo or a silicide.", "A random 162 steps were searched again on PET-MAD alone, about three times as hard and from another seed. In rev-vdW-DF2 its top was over 0.1 eV lower (about 14% of a typical barrier) in 24, and that much higher in 11. Only 10 of the lower ones were converged saddles that lead to the products, and those were at most 0.5 eV lower.", "As a test of the program alone, VASP made r²SCAN+rVV10 single points on the same structures for 1099 steps of smaller fragments without spin. Its barriers differed from our DFT code's by a mean 0.004 eV (0.6% of their mean size), and by at most 0.03."], "outcome": "The top is a saddle that was converged on DFT's forces, with a negative curvature along its mode. DFT relaxations from its two sides gave the structures before and after it. Those could stop at 0.05 eV/Å, so either may be a shelf and no true minimum.", "top_above_the_reactants_eV": {"rev-vdW-DF2": 0.32, "r²SCAN+rVV10": 0.38, "optB88-vdW": 0.31, "RPBE": 0.29, "range": "0.09 eV, 28% of their mean size (0.07 eV without RPBE)"}, "reaction_energy_eV": {"rev-vdW-DF2": -0.14, "r²SCAN+rVV10": -0.07, "optB88-vdW": -0.04, "RPBE": -0.03, "range": "0.11 eV, of values near zero (0.10 eV without RPBE)", "signs": "too near zero to tell"}, "rates": {"about": "By transition-state theory, at kT/h over the highest in free energy of the top and the two sides, with no tunnelling, diffusion or count of equivalent paths. Where two fragments meet, a constant is per site, and is to be multiplied by both coverages. The adsorbate's atoms vibrate harmonically on a rigid slab, with imaginary modes and those under 50 cm⁻¹ raised to that, which understates the entropy of what is loosely bound.", "°C": [200, 300, 400], "forward": {"rev-vdW-DF2_zero_point_change_to_the_top_eV": -0.02, "rev-vdW-DF2_prefactor_over_the_top_at_300_°C_per_s": "5.3e+12", "log10_rate_constant_per_s": {"rev-vdW-DF2": [9.5, 10.1, 10.5], "r²SCAN+rVV10": [8.8, 9.5, 10.0], "optB88-vdW": [9.6, 10.1, 10.5], "RPBE": [9.8, 10.3, 10.7], "range": [1.0, 0.8, 0.7], "range_without_RPBE": [0.8, 0.6, 0.5]}}, "backward": {"rev-vdW-DF2_zero_point_change_to_the_top_eV": -0.01, "rev-vdW-DF2_prefactor_over_the_top_at_300_°C_per_s": "2.0e+12", "log10_rate_constant_per_s": {"rev-vdW-DF2": [7.5, 8.3, 8.9], "r²SCAN+rVV10": [7.5, 8.4, 9.0], "optB88-vdW": [8.6, 9.3, 9.7], "RPBE": [9.0, 9.6, 10.0], "range": [1.5, 1.3, 1.1], "range_without_RPBE": [1.1, 1.0, 0.8]}}}, "in_rev-vdW-DF2": {"apart": {"SiICH3*": "Si to 2 Si and 1 Ti", "SiCH3*": "Si to 3 Si and 2 Ti", "I*": "I to 1 Si and 1 Ti"}, "along_the_path": {"before": {"eV_against_the_top_on_the_structures_mesh": -0.21, "parting_Si5–I6_Å": 2.58, "bonded": "Si to 2 Si and 1 Ti"}, "top": {"eV_against_the_top_on_the_structures_mesh": 0.0, "parting_Si5–I6_Å": 3.34, "bonded": "Si to 2 Si and 1 Ti; I to 1 Si"}, "after": {"eV_against_the_top_on_the_structures_mesh": -0.08, "parting_Si5–I6_Å": 4.63, "bonded": "Si to 3 Si and 2 Ti; I to 1 Si"}}, "at_the_top": {"bonds_to_the_slab_Å": {"Si5–Si(s)": [2.42, 2.52], "Si5–Ti(s)": [2.44], "I6–Si(s)": [2.65]}, "own_bonds_Å": {"C1–H2": 1.1, "C1–H3": 1.1, "C1–H4": 1.1, "C1–Si5": 1.88}, "bader_charge_e": -0.39, "bader_charges_e": {"C1": -0.73, "H2": 0.04, "H3": 0.04, "H4": 0.04, "Si5": 0.65, "I6": -0.45}, "work_function_eV": {"clean": 4.68, "with_it": 4.66}, "d_band_centre_of_the_bonded_atoms_when_clean_eV": 1.13, "largest_move_of_a_slab_atom_Å": 0.24, "wavenumbers_cm-1": "47i 21 44 104 107 131 157 201 247 684 739 754 1212 1382 1389 2941 3027 3035", "structure_Å": "C1 0.00 0.00 2.65; H2 0.96 0.49 2.41; H3 -0.53 0.60 3.40; H4 0.19 -1.00 3.05; Si5 -1.06 -0.14 1.10; I6 -3.18 -2.14 2.72; Ti(s) -2.31 -0.04 -0.99; Si(s) -0.31 -1.62 -0.66; Si(s) -1.07 2.17 0.07; Si(s) -3.80 -1.79 0.17"}}, "run_times": ["a search for a fragment's poses with the learned potential PET-MAD (78 atoms): 437 s on 16 vCPUs (AMD EPYC).", "a search for a step's saddles with the learned potential PET-MAD (78 atoms): 1,020 s on 16 vCPUs (AMD EPYC).", "rev-vdW-DF2 search for a saddle and its ends in our DFT code, with the learned potential PET-MAD choosing the steps (78 atoms): 690 s on 16 vCPUs (AMD EPYC).", "rev-vdW-DF2 relaxation of a slab in our DFT code (72 atoms): 25 s on 16 vCPUs (AMD EPYC).", "rev-vdW-DF2 single point on a slab in our DFT code, with a search for lower electronic states, 3 runs (72 to 78 atoms): 15 to 223 s each on 16 vCPUs (AMD EPYC).", "r²SCAN+rVV10 single point on a slab in our DFT code, with a search for lower electronic states, 2 runs (72 to 78 atoms): 68 to 211 s each on 16 vCPUs (AMD EPYC).", "optB88-vdW single point on a slab in our DFT code, with a search for lower electronic states, 2 runs (72 to 78 atoms): 23 to 61 s each on 16 vCPUs (AMD EPYC).", "RPBE single point on a slab in our DFT code, with a search for lower electronic states, 2 runs (72 to 78 atoms): 31 to 50 s each on 16 vCPUs (AMD EPYC).", "searches for saddles and their ends with a learned potential, and not DFT (78 atoms): 23 s on one shared H100.", "rev-vdW-DF2 force constants of an adsorbate by finite differences in our DFT code (78 atoms): 563 s on 16 vCPUs (AMD EPYC)."]}